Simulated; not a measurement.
{"property": "formation energy and charge levels of a defect in a 2D semiconductor or insulator", "host": "monolayer PtSe₂ (1T)", "formula": "PtSe2", "defect": "Ru on a site of Pt beside a vacancy on a site of Se", "symbol": "Ru_Pt–v_Se", "series": ["Atoms on a site of Pt, beside a vacancy on a site of Se, in monolayer PtSe₂, with what is put in changing", "Monolayers with Ru on the site of a cation beside a vacancy on the site of an anion, with the host changing"], "method": "Plane-wave PAW DFT in our DFT code, on a free-standing monolayer that repeats only in its plane, with no symmetry and no vibrations. r²SCAN+rVV10 made 73 rough relaxations in a cell of 36 sites at one k-point, from different sites, remade bonds, random moves and net spins, and from the lowest neutral shapes among 120 relaxations in a learned potential. The search had no starts from the learned potential PET-MAD. In 3,051 other cases its starts gave a neutral form over 0.1 eV (4% of a typical gap) below the other first starts' in 1.0%, and such a form of another defect in 2.4%. That test covered only neutral states. r²SCAN+rVV10 relaxed the lowest few at each charge in the main cell of 75 sites at Γ, and HSE06, which has no dispersion here, relaxed the lowest few of those, and each charge's shape at the next. r²SCAN+rVV10 also tried HSE06's lowest. rev-vdW-DF2 relaxed only r²SCAN+rVV10's lowest, or failing that HSE06's. Each of these three functionals has its own lattice, which is held. Forces were brought under 0.025 eV/Å. The charges from −2 to +2 were tried. The screened hybrid is a single point on HSE06's structure. It is r²SCAN with a share of exact exchange that follows the sheet's calculated screening, from 6% at short range to 100% at long range. Spin–orbit coupling is only in the values that name it, which are single points with any moment along the normal. Each listed charge's lowest state in the main cell was tested by our DFT code's search for lower electronic states. A charged cell is corrected to a lone defect by our own form of the dielectric-slab correction (after Komsa and others, Phys. Rev. X 4, 031044), with r²SCAN+rVV10's static polarisabilities and the far atoms' potentials.", "lab_check_and_known_error": "This kind missed its lab check for levels, sites and ionisation energies, and passed it for the type of doping. The levels were measured by tunnelling in Mo and W dichalcogenides on substrates, while these sheets are free, and are themselves uncertain by 0.1 to 0.35 eV. With spin–orbit shifts added, HSE06's one-electron levels missed 21 measured depths by 0.30 eV on average (14% of the gap, against a mark of 10%), mostly by being shallower, and ordered 87% of clearly different pairs rightly. Its charge transition levels missed 12 by 0.29 eV (15%), the screened hybrid's by 0.27 (14%), and both ordered only 55% rightly. HSE06 had the measured type of doping in 24 of 26 cases, and the site, shape or spin in 10 of 14, some of them measured on thicker crystals, and two hosts' ionisation energies missed by 3% on average. Before doubtful measurements were set aside those were 25 of 29, 10 of 15 and, for three hosts, 6%. No formation energy was checked against a measurement. In r²SCAN+rVV10, and mostly in Mo and W dichalcogenides, a cell about twice as large moved formation energies and levels by 0.02 eV on average (under 1% of the mean energy or gap), though a shallow carrier's can move by 0.2. In that functional VASP repeated 49 formation energies to 0.02 eV on average (0.7% of their mean size), and 99 levels to under 0.01 eV (0.3% of the gap). In 59 cases from across this kind, a search with three times the starts found an HSE06 state that was over 0.1 eV lower (4% of a typical gap) at 10 of 195 charges, by up to 0.85 eV, though at none in a Mo or W dichalcogenide.", "definitions": "A defect counts as named while its guests stay near their sites and no other atom leaves its own by most of a bond. Other defects of the same atoms, such as swaps, weren't searched in full. Charge transition levels are thermodynamic, between the lowest shapes and spins found at each charge, and include the weakly screened energy of charging a sheet in vacuum. Of the band gaps, only the screened hybrid's and G₀W₀'s have that energy too, so a level just beyond another method's edge (a negative depth) can be inside a free sheet's gap. The screened hybrid's depths can be a few tenths of an eV too large, as its gap is mostly wider than G₀W₀'s and lacks spin–orbit coupling. A substrate or a dielectric would narrow the gap, and make donors and acceptors shallower. A carrier spreads over the cell if its mean weight on the outer half of the atoms is over 60% of that on all. A charge that is only such a carrier isn't counted, and a method that doesn't hold a charge has no value for its levels. A defect that is positive at mid-gap acts as a donor, and one that is negative as an acceptor, while a neutral one may still be a deep trap. There two charges are given where a level lies within 0.1 eV, and a neutral defect's spread carrier counts as given up. The screening length is 2π times the in-plane polarisability. One-electron levels are Kohn–Sham eigenvalues above that method's valence band, aligned by the far atoms with no charge correction. They're among the ten bands on either side of the last filled one, less those that spread over the cell. Without spin or spin–orbit coupling each holds two electrons. HSE06's solid reservoirs have r²SCAN+rVV10's cells, which are scaled to its own minimum unless they hold layers, chains or molecules. In a limit that is rich in one of the host's elements, the monolayer sets the other's, and no further compound is considered. A method in which the monolayer is unstable against its elements has no such limits. Heights count from the bent sheet, and nearest atoms are in Å from the defect's middle, with z along the normal. Moments are Hirshfeld's. A small v is a vacancy.", "notes": ["HSE06 suits metals poorly, so its formation energies that rest on metallic Pt are less sure, though the levels don't rest on that. In HSE06, r²SCAN+rVV10 and rev-vdW-DF2 that metal has a cohesion of about 4.9, 6.1 and 5.9 eV an atom.", "HSE06 suits metals poorly, so its formation energies that rest on metallic Ru are less sure, though the levels don't rest on that. In HSE06, r²SCAN+rVV10 and rev-vdW-DF2 that metal has a cohesion of about 5.3, 6.7 and 7.2 eV an atom.", "Ru_Pt–v_Se(+2) fits the model of its charge poorly, so its correction is less sure.", "Ru_Pt–v_Se(+1) has another spin within 0.05 eV in HSE06, so its spin is undecided.", "Ru_Pt–v_Se(0) is counted, in r²SCAN+rVV10 and the runs that start from it, with a net spin of 0 μB.", "Ru_Pt–v_Se(0) has another spin within 0.05 eV in HSE06, so its spin is undecided.", "Ru_Pt–v_Se(0) ended with other moments in rev-vdW-DF2 than it started with.", "Ru_Pt–v_Se(-2) has opposed moments in HSE06, which favours them, so it may be a broken-symmetry stand-in for the true spin state. Its largest moment is 0.3 μB there, and 0.0 in r²SCAN+rVV10."], "host_values": {"lattice_constants_Å": {"HSE06": [3.692], "r²SCAN+rVV10": [3.684], "rev-vdW-DF2": [3.719]}, "bonds_in_HSE06_Å": {"Pt–Se": [2.5]}, "band_gap_eV": {"HSE06": 1.98, "screened hybrid": 2.47, "r²SCAN+rVV10": 1.57, "rev-vdW-DF2": 1.3, "r²SCAN+rVV10 with spin–orbit coupling": 1.4, "G₀W₀ from r²SCAN, on HSE06's structure": 2.35}, "valence_band_from_the_vacuum_eV": {"HSE06": -6.13, "screened hybrid": -6.44, "r²SCAN+rVV10": -5.95, "rev-vdW-DF2": -5.86, "r²SCAN+rVV10 with spin–orbit coupling": -5.75}, "static_screening_length_in_r²SCAN+rVV10_Å": 45.9, "formation_energy_eV_per_formula_unit": {"HSE06": -1.55, "r²SCAN+rVV10": -1.06, "rev-vdW-DF2": -0.88}}, "formation_energy_when_neutral_eV": {"caution": "Some of these results are doubtful; see the notes after them.", "from hcp Ru, fcc Pt and solid Se (P3_121)": {"HSE06": 2.87, "r²SCAN+rVV10": 3.08, "rev-vdW-DF2": 2.92}, "on the two limits": "They are lower bounds, since a guest's own compounds with the host's elements may form first, which can raise them by several eV.", "Pt-rich, with Ru from hcp Ru": {"HSE06": 2.09, "r²SCAN+rVV10": 2.55, "rev-vdW-DF2": 2.49}, "Se-rich, with Ru from hcp Ru": {"HSE06": 1.32, "r²SCAN+rVV10": 2.01, "rev-vdW-DF2": 2.05}, "notes_on_the_results": {"caution": ["The defect overlaps its images, so this value depends on the cell's size. In r²SCAN+rVV10 it moves by +0.15 eV from Γ to the zone's boundary. At the charge 0, r²SCAN+rVV10 has another shape or spin than HSE06, and rev-vdW-DF2 starts from that."]}}, "energy_to_part_it_into_its_two_neutral_defects_eV": {"HSE06": 0.4, "r²SCAN+rVV10": 0.21, "rev-vdW-DF2": 0.28}, "charge_with_the_Fermi_level_at_mid_gap": {"HSE06": "0", "screened hybrid": "0", "r²SCAN+rVV10": "0", "rev-vdW-DF2": "0"}, "charges_stable_within_the_gap": {"HSE06": [1, 0, -1], "screened hybrid": [1, 0, -1]}, "charge_transition_levels": [{"transition": "(+2/+1)", "from_the_vacuum_eV": {"HSE06": -6.55, "screened hybrid": -6.61, "r²SCAN+rVV10": -6.61, "rev-vdW-DF2": -6.52, "r²SCAN+rVV10 with spin–orbit coupling": -6.58}, "above_the_valence_band_eV": {"HSE06": -0.42, "screened hybrid": -0.17, "r²SCAN+rVV10": -0.66, "rev-vdW-DF2": -0.65, "r²SCAN+rVV10 with spin–orbit coupling": -0.83}, "below_the_conduction_band_eV": {"HSE06": 2.4, "screened hybrid": 2.64, "r²SCAN+rVV10": 2.23, "rev-vdW-DF2": 1.96, "r²SCAN+rVV10 with spin–orbit coupling": 2.22}}, {"transition": "(+1/0)", "caution": "Some of these results are doubtful; see the notes after them.", "from_the_vacuum_eV": {"HSE06": -5.85, "screened hybrid": -5.76, "r²SCAN+rVV10": -5.72, "rev-vdW-DF2": -5.82, "r²SCAN+rVV10 with spin–orbit coupling": -5.72}, "above_the_valence_band_eV": {"HSE06": 0.28, "screened hybrid": 0.68, "r²SCAN+rVV10": 0.23, "rev-vdW-DF2": 0.04, "r²SCAN+rVV10 with spin–orbit coupling": 0.03}, "below_the_conduction_band_eV": {"HSE06": 1.7, "screened hybrid": 1.79, "r²SCAN+rVV10": 1.35, "rev-vdW-DF2": 1.26, "r²SCAN+rVV10 with spin–orbit coupling": 1.37}, "notes_on_the_results": {"caution": ["At the charge 0, r²SCAN+rVV10 has another shape or spin than HSE06, and rev-vdW-DF2 starts from that."]}}, {"transition": "(0/-1)", "caution": "Some of these results are doubtful; see the notes after them.", "from_the_vacuum_eV": {"HSE06": -4.94, "screened hybrid": -4.97, "r²SCAN+rVV10": -4.96, "rev-vdW-DF2": -4.93, "r²SCAN+rVV10 with spin–orbit coupling": -4.94}, "above_the_valence_band_eV": {"HSE06": 1.19, "screened hybrid": 1.47, "r²SCAN+rVV10": 0.99, "rev-vdW-DF2": 0.93, "r²SCAN+rVV10 with spin–orbit coupling": 0.82}, "below_the_conduction_band_eV": {"HSE06": 0.79, "screened hybrid": 1.0, "r²SCAN+rVV10": 0.58, "rev-vdW-DF2": 0.37, "r²SCAN+rVV10 with spin–orbit coupling": 0.58}, "notes_on_the_results": {"caution": ["At the charge 0, r²SCAN+rVV10 has another shape or spin than HSE06, and rev-vdW-DF2 starts from that."]}}, {"transition": "(-1/-2)", "from_the_vacuum_eV": {"HSE06": -3.87, "screened hybrid": -3.92, "r²SCAN+rVV10": -3.92, "rev-vdW-DF2": -4.03, "r²SCAN+rVV10 with spin–orbit coupling": -3.9}, "above_the_valence_band_eV": {"HSE06": 2.26, "screened hybrid": 2.53, "r²SCAN+rVV10": 2.03, "rev-vdW-DF2": 1.83, "r²SCAN+rVV10 with spin–orbit coupling": 1.85}, "below_the_conduction_band_eV": {"HSE06": -0.28, "screened hybrid": -0.05, "r²SCAN+rVV10": -0.46, "rev-vdW-DF2": -0.53, "r²SCAN+rVV10 with spin–orbit coupling": -0.46}}], "agreement_of_the_methods": "HSE06, r²SCAN+rVV10 and rev-vdW-DF2 agree on the sign of the formation energy from the elements, and span 0.21 eV, or 7% of the largest. HSE06, screened hybrid, r²SCAN+rVV10 and rev-vdW-DF2 agree on its charge at mid-gap. From the vacuum, the 4 functionals' (+2/+1) levels span 0.09 eV, or 5% of HSE06's gap. From the vacuum, the 4 functionals' (+1/0) levels span 0.13 eV, or 7% of HSE06's gap. From the vacuum, the 4 functionals' (0/-1) levels span 0.04 eV, or 2% of HSE06's gap. From the vacuum, the 4 functionals' (-1/-2) levels span 0.16 eV, or 8% of HSE06's gap.", "states": [{"charge": 2, "method": "HSE06", "net_spin_μB": 2, "structure": "One Ru lies 0.21 Å along the normal and 0.33 Å sideways from a site of Pt, with 5 Se at 2.33, 2.47 (×2) and 2.49 (×2) Å. A site of Se is empty, and around it Pt–Pt is 3.70 Å, against 3.69 Å in the perfect sheet. The two sites are 2.50 Å apart.", "largest_moments_μB": ["Ru 1.16", "Se 0.10", "Se 0.10", "Se 0.10", "Se 0.09", "Se 0.09", "Se 0.06"], "Bader_charges_e": ["Ru +0.54"], "one_electron_levels_in_the_gap_eV": {"HSE06": ["0.73: up, empty, 65% on Se, 30% on Pt, 5% on Ru", "1.40: up, empty, 57% on Se, 41% on Pt", "1.66: up, empty, 54% on Se, 23% on Pt, 23% on Ru", "0.76: down, empty, 61% on Se, 34% on Pt, 5% on Ru", "1.28 (×2): down, empty, 46% on Se, 38% on Ru, 16% on Pt", "1.47: down, empty, 53% on Se, 39% on Pt, 8% on Ru", "1.83: down, empty, 53% on Se, 27% on Pt, 20% on Ru"], "r²SCAN+rVV10 with spin–orbit coupling": ["0.00: filled", "0.21 (×2): empty", "0.57: empty", "0.62: empty", "0.79: empty", "0.85: empty", "1.11: empty", "1.21: empty"]}, "charge_correction_eV": 2.86, "nearest_atoms": ["Ru 0.00 -1.23 -0.24", "Se 0.00 -3.17 -1.54", "Se 1.81 0.11 -1.26", "Se -1.81 0.11 -1.26", "Se 1.81 -1.97 1.29", "Se -1.81 -1.97 1.29", "Pt -1.85 2.29 -0.05", "Pt 1.85 2.29 -0.05", "Se 0.00 3.34 -1.32", "Pt 1.83 -4.10 -0.08", "Pt -1.83 -4.10 -0.08", "Se 3.64 1.24 1.29", "Se -3.64 1.24 1.29", "Se -1.83 4.37 1.26", "Se 1.83 4.37 1.26", "Pt 3.69 -0.91 0.02", "Pt -3.69 -0.91 0.02"], "next_states_found": [{"higher_by_eV": {"HSE06": 0.17}, "net_spin_μB": 0, "structure": "One Ru lies 0.33 Å along the normal and 0.36 Å sideways from a site of Pt, with 5 Se at 2.32, 2.40, 2.42, 2.49 and 2.53 Å and 1 Pt at 3.23 Å. A site of Se is empty, and around it Pt–Pt is 3.68 Å, against 3.69 Å in the perfect sheet. The two sites are 2.50 Å apart."}, {"higher_by_eV": {"HSE06": 0.26}, "net_spin_μB": 0, "structure": "One Ru lies 0.34 Å along the normal and 0.48 Å sideways from a site of Pt, with 5 Se at 2.31, 2.40, 2.43, 2.47 and 2.51 Å and 2 Pt at 3.20 and 3.38 Å. A site of Se is empty, and around it Pt–Pt is 3.59 Å, against 3.69 Å in the perfect sheet. The two sites are 2.50 Å apart. Its moments are opposed (a broken-symmetry state), so this isn't a true gap between multiplets."}]}, {"charge": 1, "method": "HSE06", "net_spin_μB": 3, "structure": "One Ru lies 0.22 Å along the normal and 0.29 Å sideways from a site of Pt, with 5 Se at 2.34, 2.47 (×2) and 2.50 (×2) Å. A site of Se is empty, and around it Pt–Pt is 3.62 Å, against 3.69 Å in the perfect sheet. The two sites are 2.50 Å apart.", "largest_moments_μB": ["Ru 1.25", "Se 0.16", "Pt 0.16", "Se 0.16", "Pt 0.16", "Se 0.11", "Se 0.11"], "Bader_charges_e": ["Ru +0.56"], "one_electron_levels_in_the_gap_eV": {"HSE06": ["0.40: up, filled, 67% on Se, 29% on Pt", "1.29: up, empty, 56% on Se, 43% on Pt", "1.67: up, empty, 54% on Se, 24% on Ru, 22% on Pt", "1.03: down, empty, 58% on Se, 35% on Pt, 7% on Ru", "1.33 (×2): down, empty, 44% on Se, 41% on Ru, 15% on Pt", "1.80: down, empty, 55% on Se, 41% on Pt", "1.94: down, empty, 56% on Se, 31% on Pt, 13% on Ru"], "r²SCAN+rVV10 with spin–orbit coupling": ["0.01: filled", "0.05: filled", "0.15: filled", "0.43: empty", "0.64: empty", "0.70: empty", "0.82: empty", "1.13: empty", "1.16: empty", "1.33: empty"]}, "charge_correction_eV": 0.71, "nearest_atoms": ["Ru 0.00 -1.21 -0.25", "Se 0.00 -3.18 -1.53", "Se 1.81 0.10 -1.29", "Se -1.81 0.10 -1.29", "Se 1.81 -1.97 1.29", "Se -1.81 -1.97 1.29", "Pt 1.81 2.27 -0.06", "Pt -1.81 2.27 -0.06", "Se 0.00 3.33 -1.34", "Pt 1.83 -4.11 -0.08", "Pt -1.83 -4.11 -0.08", "Se -3.62 1.21 1.29", "Se 3.62 1.21 1.29", "Se -1.82 4.36 1.26", "Se 1.82 4.36 1.26", "Pt 3.68 -0.92 0.00", "Pt -3.68 -0.92 0.00"], "next_states_found": [{"higher_by_eV": {"HSE06": 0.02}, "net_spin_μB": 1, "structure": "One Ru lies 0.31 Å along the normal and 0.21 Å sideways from a site of Pt, with 5 Se at 2.35, 2.43 (×2) and 2.51 (×2) Å. A site of Se is empty, and around it Pt–Pt is 3.63 Å, against 3.69 Å in the perfect sheet. The two sites are 2.50 Å apart."}]}, {"charge": 0, "method": "HSE06", "net_spin_μB": 2, "structure": "One Ru lies 0.08 Å along the normal from a site of Pt, with 5 Se at 2.42, 2.47 (×2) and 2.52 (×2) Å. A site of Se is empty, and around it Pt–Pt is 3.65 Å, against 3.69 Å in the perfect sheet. The two sites are 2.50 Å apart.", "largest_moments_μB": ["Ru 0.92", "Se 0.16", "Se 0.16", "Pt 0.16", "Pt 0.16"], "Bader_charges_e": ["Ru +0.53"], "one_electron_levels_in_the_gap_eV": {"HSE06": ["0.07: up, filled, 78% on Se, 12% on Pt, 9% on Ru", "0.42: up, filled, 66% on Se, 30% on Pt", "1.39: up, empty, 55% on Se, 42% on Pt", "0.09: down, filled, 57% on Se, 29% on Ru, 13% on Pt", "0.16: down, filled, 65% on Se, 23% on Ru, 12% on Pt", "1.06: down, empty, 58% on Se, 36% on Pt, 6% on Ru", "1.65: down, empty, 46% on Ru, 33% on Se, 20% on Pt", "1.85: down, empty, 56% on Se, 42% on Pt"], "r²SCAN+rVV10 with spin–orbit coupling": ["0.10 (×2): filled", "0.21: filled", "0.25: filled", "0.49: empty", "0.78: empty", "0.96: empty", "1.21: empty"]}, "nearest_atoms": ["Ru 0.00 -1.05 -0.11", "Se 0.00 -3.17 -1.26", "Se 1.82 -2.11 1.28", "Se -1.82 -2.11 1.28", "Se 1.85 0.00 -1.35", "Se -1.85 0.00 -1.36", "Pt -1.82 2.12 -0.09", "Pt 1.82 2.12 -0.09", "Se 0.00 3.18 -1.36", "Se 3.62 1.06 1.26", "Se -3.62 1.06 1.26", "Se -1.81 4.21 1.26", "Se 1.81 4.21 1.26", "Pt 3.68 -1.08 -0.02", "Pt -3.68 -1.08 -0.02", "Pt 1.84 -4.27 0.00", "Pt -1.84 -4.27 0.00"], "next_states_found": [{"higher_by_eV": {"HSE06": 0.0}, "net_spin_μB": 0, "structure": "One Ru lies 0.12 Å along the normal from a site of Pt, with 5 Se at 2.41, 2.46 (×2) and 2.52 (×2) Å. A site of Se is empty, and around it Pt–Pt is 3.65 Å, against 3.69 Å in the perfect sheet. The two sites are 2.50 Å apart. Its moments are opposed (a broken-symmetry state), so this isn't a true gap between multiplets."}, {"higher_by_eV": {"HSE06": 0.35}, "net_spin_μB": 4, "structure": "One Ru lies 0.21 Å along the normal and 0.30 Å sideways from a site of Pt, with 5 Se at 2.34, 2.45 (×2) and 2.50 (×2) Å. A site of Se is empty, and around it Pt–Pt is 3.68 Å, against 3.69 Å in the perfect sheet. The two sites are 2.50 Å apart."}]}, {"charge": -1, "method": "HSE06", "net_spin_μB": 1, "structure": "One Ru lies 0.13 Å along the normal from a site of Pt, with 5 Se at 2.41, 2.45 (×2) and 2.54 (×2) Å. A site of Se is empty, and around it Pt–Pt is 3.62 Å, against 3.69 Å in the perfect sheet. The two sites are 2.50 Å apart.", "largest_moments_μB": ["Ru 0.87", "Se -0.26", "Pt -0.26", "Pt 0.26", "Se 0.25"], "Bader_charges_e": ["Ru +0.54"], "one_electron_levels_in_the_gap_eV": {"HSE06": ["0.12: up, filled, 74% on Se, 13% on Pt, 13% on Ru", "0.58: up, filled, 64% on Se, 32% on Pt", "1.79: up, empty, 55% on Se, 41% on Pt", "0.13: down, filled, 53% on Se, 33% on Ru, 14% on Pt", "0.23: down, filled, 61% on Se, 27% on Ru, 12% on Pt", "0.58: down, filled, 62% on Se, 33% on Pt, 5% on Ru", "1.71: down, empty, 40% on Ru, 36% on Se, 24% on Pt", "1.81: down, empty, 54% on Se, 40% on Pt, 6% on Ru"], "r²SCAN+rVV10 with spin–orbit coupling": ["0.03: filled", "0.07: filled", "0.16: filled", "0.23: filled", "0.34: filled", "0.47 (×2): filled", "0.91: empty", "1.24 (×2): empty"]}, "charge_correction_eV": 0.75, "nearest_atoms": ["Ru -0.01 -1.05 -0.17", "Se 0.01 -3.19 -1.28", "Se 1.81 -2.10 1.26", "Se -1.81 -2.09 1.27", "Se 1.86 0.00 -1.37", "Se -1.86 0.00 -1.39", "Pt 1.81 2.10 -0.11", "Pt -1.80 2.11 -0.11", "Se 0.01 3.17 -1.36", "Se 3.63 1.05 1.25", "Se -3.62 1.06 1.24", "Se 1.82 4.20 1.24", "Se -1.81 4.20 1.24", "Pt -3.67 -1.07 -0.04", "Pt -1.83 -4.26 0.01", "Pt 1.84 -4.26 0.00", "Pt 3.68 -1.08 -0.04"], "next_states_found": [{"higher_by_eV": {"HSE06": 0.2}, "net_spin_μB": 3, "structure": "One Ru lies 0.10 Å along the normal from a site of Pt, with 5 Se at 2.40, 2.46 (×2) and 2.52 (×2) Å. A site of Se is empty, and around it Pt–Pt is 3.70 Å, against 3.69 Å in the perfect sheet. The two sites are 2.50 Å apart."}]}, {"charge": -2, "method": "HSE06", "net_spin_μB": 0, "structure": "One Ru lies 0.08 Å along the normal from a site of Pt, with 5 Se at 2.39, 2.44 (×2) and 2.52 (×2) Å. A site of Se is empty, and around it Pt–Pt is 3.64 Å, against 3.69 Å in the perfect sheet. The two sites are 2.50 Å apart.", "largest_moments_μB": ["Pt 0.27", "Pt -0.27", "Se -0.26", "Se 0.26"], "Bader_charges_e": ["Ru +0.39"], "one_electron_levels_in_the_gap_eV": {"HSE06": ["0.08: up, filled, 84% on Se, 12% on Pt", "0.14: up, filled, 81% on Se, 15% on Pt", "0.48: up, filled, 50% on Se, 35% on Ru, 14% on Pt", "0.55: up, filled, 43% on Se, 42% on Ru, 15% on Pt", "0.64: up, filled, 43% on Ru, 36% on Se, 20% on Pt", "0.74: up, filled, 53% on Se, 25% on Ru, 22% on Pt", "1.87: up, empty, 54% on Se, 42% on Pt", "0.08: down, filled, 84% on Se, 12% on Pt", "0.14: down, filled, 81% on Se, 15% on Pt", "0.48: down, filled, 51% on Se, 35% on Ru, 14% on Pt", "0.55: down, filled, 43% on Se, 42% on Ru, 15% on Pt", "0.64: down, filled, 43% on Ru, 36% on Se, 20% on Pt", "0.74: down, filled, 53% on Se, 25% on Ru, 22% on Pt", "1.87: down, empty, 54% on Se, 42% on Pt"], "r²SCAN+rVV10 with spin–orbit coupling": ["0.11 (×2): filled", "0.38 (×2): filled", "0.47 (×2): filled", "0.60 (×2): filled", "0.73 (×2): filled", "1.31 (×2): empty"]}, "charge_correction_eV": 3.01, "nearest_atoms": ["Ru 0.00 -1.04 -0.10", "Se 0.00 -3.15 -1.22", "Se 1.84 -0.03 -1.34", "Se -1.84 -0.03 -1.34", "Se 1.83 -2.09 1.27", "Se -1.83 -2.09 1.27", "Pt -1.82 2.09 -0.10", "Pt 1.82 2.09 -0.10", "Se 0.00 3.14 -1.35", "Se -3.63 1.05 1.25", "Se 3.63 1.05 1.25", "Se -1.82 4.21 1.24", "Se 1.82 4.21 1.24", "Pt 1.84 -4.26 0.02", "Pt -1.84 -4.26 0.02", "Pt 3.69 -1.08 -0.03", "Pt -3.69 -1.08 -0.03"]}], "lowest_neutral_shapes_of_the_search": [{"method": "r²SCAN+rVV10, roughly, in the small cell", "above_the_lowest_eV": 0.0, "net_spin_μB": 2, "structure": "One Ru lies 0.08 Å sideways from a site of Pt, with 5 Se at 2.44, 2.46 (×2), 2.51 and 2.53 Å. A site of Se is empty, and around it Pt–Pt is 3.62 Å, against 3.68 Å in the perfect sheet. The two sites are 2.51 Å apart."}, {"method": "r²SCAN+rVV10, roughly, in the small cell", "above_the_lowest_eV": 1.75, "net_spin_μB": 0, "structure": "One Se lies 0.10 Å outwards and 1.32 Å sideways from a site of Se, with 2 Pt at 2.38 Å and 1 Ru at 2.70 Å. From it, that site's other neighbours are 1 Pt at 3.79 Å. One Ru lies 0.31 Å along the normal and 0.46 Å sideways from a site of Pt, with 6 Se at 2.49, 2.51, 2.58, 2.60, 2.62 and 2.70 Å and 2 Pt at 3.23 Å. A site of Se is empty, and around it Pt–Pt is 3.90 Å, against 3.68 Å in the perfect sheet."}], "run_times": ["r²SCAN+rVV10 single point in our DFT code (36 atoms): 16 s on 4 vCPUs (AMD EPYC).", "r²SCAN+rVV10 rough relaxations of the search, up to eight in turn, in our DFT code, 17 runs (35 atoms): 68 to 1,698 s each on 4 vCPUs (AMD EPYC 9755).", "relaxations with a learned potential, and not DFT (35 atoms): 5 s on one shared H100.", "r²SCAN+rVV10 single point in our DFT code, 7 runs (74 to 75 atoms): 33 to 276 s each on 16 vCPUs (AMD EPYC, AMD EPYC 9755, Intel Xeon 6975P-C).", "r²SCAN+rVV10 relaxation in our DFT code, 13 runs (74 atoms): 99 to 438 s each on 16 vCPUs (AMD EPYC 9755, Intel Xeon 6975P-C, Intel Xeon Platinum 8488C).", "HSE06 single point in our DFT code (75 atoms): 15 s on one H200.", "HSE06 relaxation in our DFT code, 19 runs (74 atoms): 12 to 38 s each on one H100.", "HSE06 search for a lower electronic state in our DFT code, 7 runs (74 atoms): 27 to 92 s each on one H100.", "r²SCAN+rVV10 search for a lower electronic state in our DFT code, 8 runs (74 atoms): 307 to 1,569 s each on 16 vCPUs (AMD EPYC 9755).", "screened hybrid single point in our DFT code (75 atoms): 23 s on one H200.", "screened hybrid single point with a search for a lower electronic state in our DFT code, 5 runs (74 atoms): 92 to 139 s each on one H100.", "rev-vdW-DF2 single point in our DFT code (75 atoms): 21 s on 16 vCPUs (AMD EPYC).", "rev-vdW-DF2 relaxation with a search for a lower electronic state in our DFT code, 5 runs (74 atoms): 70 to 318 s each on 16 vCPUs (AMD EPYC 9755).", "r²SCAN+rVV10 spin–orbit single point in our DFT code (75 atoms): 12 s on one H100.", "r²SCAN+rVV10 spin–orbit single point with a search for a lower electronic state in our DFT code, 5 runs (74 atoms): 24 to 41 s each on one H100."]}